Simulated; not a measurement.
{"formula": "Ta3Nb2B6", "space_group": "Cmmm", "property": "electric field gradients and quadrupole couplings", "method": {"name": "r²SCAN", "program": "dft", "known_error": "In our tests on 74 crystals, 83 quadrupole couplings of various elements lay typically 10% from the measured ones, and within 25% four times in five, though small ones can be far off."}, "notes": ["The gradients are for atoms at rest. Vzz is the tensor's principal value of largest size. A coupling is the size of eQVzz/h, for the isotope's tabulated quadrupole moment Q (Stone, IAEA, INDC(NDS)-0833, 2021). A site's number counts its element's sites in the structure's order.", "Spin–orbit coupling is left out, which can move the gradients at and beside Ta. In our tests it moved some heavy elements' by next to nothing, and Bi's in Bi₂Se₃ by over half."], "caution": "Some of these results are doubtful; see the notes after them.", "structure": {"cell": {"a": 3.147, "b": 22.725, "c": 3.292}, "sites": [["Ta", "2a", 0, 0, 0], ["Ta", "4j", 0, 0.1944, 0.5], ["Nb", "4i", 0, 0.3857, 0], ["B", "4i", 0, 0.2731, 0], ["B", "4j", 0, 0.0818, 0.5], ["B", "4j", 0, 0.4605, 0.5]], "relaxed_in": "r²SCAN", "starting_structure": "a calculated one from the Open Quantum Materials Database"}, "values": {"sites": {"Ta1": {"Vzz_1e21_V_per_m2": -12.2, "asymmetry": 0.88, "isotope": "181Ta", "quadrupole_coupling_size_MHz": 933, "highest_NQR_line_MHz": 183}, "Ta2": {"Vzz_1e21_V_per_m2": 5.52, "asymmetry": 0.28, "isotope": "181Ta", "quadrupole_coupling_size_MHz": 423, "highest_NQR_line_MHz": 89.9}, "Nb": {"Vzz_1e21_V_per_m2": 1.94, "asymmetry": 0.96, "isotope": "93Nb", "quadrupole_coupling_size_MHz": 15.0, "highest_NQR_line_MHz": 2.31}, "B1": {"Vzz_1e21_V_per_m2": -0.34, "asymmetry": 0.73, "Vzz_axis": "along c", "isotope": "11B", "quadrupole_coupling_size_MHz": 0.336, "highest_NQR_line_MHz": 0.182}, "B2": {"Vzz_1e21_V_per_m2": -0.25, "asymmetry": 0.1, "Vzz_axis": "along c", "isotope": "11B", "quadrupole_coupling_size_MHz": 0.246, "highest_NQR_line_MHz": 0.123}, "B3": {"Vzz_1e21_V_per_m2": 0.3, "asymmetry": 0.1, "Vzz_axis": "along a", "isotope": "11B", "quadrupole_coupling_size_MHz": 0.294, "highest_NQR_line_MHz": 0.147}}}, "ground_state": {"method": "r²SCAN", "program": "dft", "energy_above_hull_meV_per_atom": 11, "magnetic_order": "none"}, "notes_on_the_results": {"notes": ["By Löwdin's projections, B1's p orbital along the axis of Vzz holds 0.94 electrons, and the two across it 0.86 each on average; B2's p orbital along the axis of Vzz holds 0.92 electrons, and the two across it 0.85 each on average; B3's p orbital along the axis of Vzz holds 0.83 electrons, and the two across it 0.89 each on average. These counts move charge from anions to cations, so they compare only between sites with like neighbours, and to about 0.03 electron. In our tests an imbalance of under 0.2 electron followed the gradient poorly.", "At Ta1, Ta2 and Nb, a coarser mesh of k-points may change the gradient by up to a quarter, or by 0.04 × 10²¹ V/m² where it is small.", "Where the asymmetry is near 1, Vzz's sign and axis say little."]}, "run_times": {"this_property": ["r²SCAN single point with electric field gradients, 2 runs (11 atoms): 8 s (960 k-points) and 16 s (1,600 k-points) on 16 vCPUs (AMD EPYC).", "r²SCAN single point (11 atoms, 960 k-points): 10 s on 16 vCPUs (AMD EPYC).", "Together these used 9.1 vCPU-minutes."]}}